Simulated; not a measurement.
{"formula": "CaLaIn2", "space_group": "I4/mmm", "property": "orbital make-up of the electronic states", "method": {"name": "r²SCAN, with Löwdin's projections of the states", "program": "our DFT code", "known_error": "In our tests on 61 crystals, our DFT code and VASP agreed within 0.05 eV on a centre and 1 point on a share nine times in ten, but another choice of orbitals often changes a share by 10 to 60% of itself, and typically moves a centre by 0.1 eV, or by 0.3 for an early metal's d and 0.7 for a metal's p."}, "notes": ["Our DFT code projects the states on free atoms' orbitals, made orthogonal by Löwdin's method, and our own script averages over energy, so counts and shares are approximate.", "A shell's centre is the mean energy of the middle 80% of its filled states, over all its element's atoms, and its marks are the means around their 10% and 90% points. Its count includes its share of the bonds, so a formally empty shell has one too.", "Energies are from the Fermi level, and states are counted down to −12 eV, or −17 for La 5d, In 5s and In 5p. A shell may have gaps between its marks, so its centre is a mean and needn't be a level. Weight in a distant band can pull a mark far out, and the centre too.", "Densities of states are of both spins, and are converged to about 5%, except beside narrow peaks and in dips. Those at the Fermi level are averaged over about 0.1 eV, so beside a steep edge they take in its tail.", "The rest of the states lies in shells that aren't named, such as most elements' outer s, or in no orbital, as between the atoms. Most metals' empty p shells aren't projected on, so their neighbours' counts and shares take in part of that weight.", "The empty d shell of Ca is projected on for the shares, and not for the counts.", "The d shells of Ca and La are wide enough to take in part of the neighbours' states, so their weight in the filled states and at the Fermi level can be too high.", "The f shell of La is empty in the free atom, so its count is mixed in from other states, and its weight in the filled states and at the Fermi level depends much on the projection.", "These states are calculated without spin–orbit coupling, which would split In 5p."], "structure": {"cell": {"a": 7.29, "c": 8.902}, "sites": [["Ca", "4e", 0, 0, 0.2012], ["La", "4d", 0, 0.5, 0.25], ["In", "8h", 0.2898, 0.2898, 0]], "relaxed_in": "r²SCAN", "starting_structure": "a calculated one, made by putting other elements into a structure from the Materials Project or the Crystallography Open Database and relaxing it with the learned potential PET-OMat"}, "values": {"filled_shells": {"La 5d": {"electrons_per_atom": 2.3, "centre_eV": -1.69, "lower_mark_eV": -5.1, "upper_mark_eV": -0.3}, "La 4f": {"electrons_per_atom": 0.1, "centre_eV": -0.92, "lower_mark_eV": -3.2, "upper_mark_eV": -0.2}, "In 5s": {"electrons_per_atom": 1.2, "centre_eV": -5.37, "lower_mark_eV": -7.1, "upper_mark_eV": -2.9}, "In 5p": {"electrons_per_atom": 2.4, "centre_eV": -1.63, "lower_mark_eV": -4.7, "upper_mark_eV": -0.4}}, "states_at_the_fermi_level_per_eV_per_atom": 0.38, "mean_states_per_eV_per_atom_in_ranges_from_the_fermi_level": {"−1.5 to 0 eV": 0.74, "−0.3 to 0 eV": 0.5, "0 to 0.3 eV": 0.56, "0 to 1.5 eV": 0.71}, "shares_at_the_fermi_level_percent": {"La 5d": 39, "In 5p": 34, "Ca 3d": 15, "La 4f": 4, "In 5s": 4, "the rest": 4}, "states_at_the_fermi_level_per_eV_per_atom_of_its_element": {"Ca 3d": 0.23, "La 5d": 0.59, "La 4f": 0.068, "In 5s": 0.027, "In 5p": 0.26}}, "ground_state": {"method": "r²SCAN", "program": "our DFT code", "energy_above_hull_meV_per_atom": 0, "magnetic_order": "none"}, "notes_on_the_results": {"notes": ["Within 1.5 eV of the Fermi level the density of states, per eV and atom and averaged over about 0.1 eV, is highest (1.17) at +1.40 eV. Within 1.5 eV of the Fermi level it is lowest (0.38) at the Fermi level."]}, "run_times": {"this_property": ["Our DFT code, r²SCAN single point with density of states, 2 runs (8 atoms, 7×7×7 k-mesh, 13×13×13 k-mesh for the density of states): 16 to 19 s each on 16 vCPUs (AMD EPYC).", "Of these, the runs added for the analysis of the shells (methods run: r²SCAN) used 5.1 vCPU-minutes.", "Of these, the runs added for the analysis of the Fermi level (methods run: r²SCAN) used 4.3 vCPU-minutes.", "A calculation may also rest on runs that weren't added for it."]}}